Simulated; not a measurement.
{"film": "amorphous In–Ga–Zn oxide (In:Ga:Zn = 3:2:1)", "defect": "one H in an oxygen vacancy", "method": "Plane-wave PAW DFT in VASP 6.6.1, with the potentials In_d, Ga_d_GW, Zn, O and H, at 450 eV, in a periodic amorphous cell of about 72 metal atoms, made self-consistent at the one k-point (¼, ¼, ¼). Each run begins with a rough one in PBEsol, which in a charged cell gives a BRMIX warning, as it starts from neutral atoms. Every run is a single point at a structure that r²SCAN relaxed in our DFT code, in a cell that a learned potential had quenched. A defect's structure is a minimum from a search about one site. It needn't be the lowest there, nor its charge the stable one. The cell has one defect for about 100 O, and a uniform background cancels any charge. Its O are matched to the perfect film's by the least movement, which also names any vacant site, and a distance from the defect is from the nearest of that site and its H. r²SCAN and LAK are meta-GGAs, and HSE06 is a screened hybrid. A shift is a core electron's binding energy, as XPS sees it, less its element's mean in the perfect cell. An initial-state shift has no hole, and is that of the depth of r²SCAN's 1s level, for the metals too. A shift with the hole comes from the cost in total energy of taking an electron from one atom's O 1s, In 3d, Ga 2p or Zn 2p shell and out of the cell, while the valence electrons relax, without spin, and the atoms and the other core electrons are held. That cost less the 1s level's depth is set against its mean over eight O, or two atoms of that metal, drawn at random from the perfect cell, and the difference is added to the initial-state shift. A defect's cell is aligned with the perfect one on the levels of the half of the atoms that lie furthest from the defect. The atoms described are any hydroxyl's O, the nearest metal to any H on metal and, where electrons are trapped, the nearby metal or pair of metals whose spheres gain most s electrons in r²SCAN. Beside an H, those must also match the metals that hold the electrons in our DFT code. If that leaves no O or no metal, the most changed one is added, which is that within 4 Å whose 1s level the defect moves most, up or down. In, Ga and Zn count as bonded to O within 2.65, 2.35 and 2.5 Å, and to H within 2.45, 2.2 and 2.25, and H to O within 1.3.", "film's_making": "The film is modelled by 8 cubic, periodic and stoichiometric cells of 174 atoms, with no surface and no hydrogen of their own. A learned potential cooled each from a melt, at 10 K/ps from 1,900 to 700 K, at no pressure. r²SCAN relaxed the cells to zero pressure, though a cube keeps a shear stress of about 1 GPa, and aged them: it put a vacancy (neutral, and +2) or a proton at each O, or a hydride beside each metal atom, relaxed, undid that and relaxed again, and kept any form that was over 0.04 eV lower with no O–O or metal–metal bond. A wider search can still find lower ones. A sputtered or ALD film isn't made so, and its structure may differ.", "known_errors": "An initial-state shift can have the wrong sign beside a defect: in our first 450 or so defects, r²SCAN's hole added 0.4 to 1.0 eV at a hydroxyl, and took 0.3 to 1.0 eV from a metal with trapped electrons, 0.2 ± 0.1 from a hydride's metal and 0.1 ± 0.2 from an O beside a vacancy. Beside a charged defect that was alone, with no free carriers, the shifts would be roughly 0.2 eV higher for each positive charge and lower for each negative one, which can be 100% of them, and that isn't added. The few drawn atoms leave the zero of the shifts with a hole unsure by about 0.04 eV, or 8% of a shift of 0.5 eV. In five defects' cells, a cutoff of 600 eV or four k-points moved r²SCAN's shifts by at most 0.01 eV, or 2% of their mean size. Between gases, such shifts were within about 5% of those of PySCF with all electrons, though each metal had only two or three gases. No larger cell was tried, and no second code has repeated a film.", "lab_check": "Against hydroxyls' measured O 1s shifts in eight crystalline hydroxides and oxyhydroxides, r²SCAN's were 14% (0.16 eV) off on average, mostly too small, which passes our bar of 25%. LAK's and HSE06's were 12% off. In amorphous InGaZnO₄, ZnGa₂O₄ and ZnAl₂O₄, seven separations of O 1s from a metal's line, less the same in that metal's own oxide, were 92% (0.23 eV) off in r²SCAN, which misses that bar, though the sources themselves scatter by 0.1 to 0.3 eV. The shifts of metal–metal bonds in GaSe and InSe had the right sign and were 33% too small, but are too few for a test. No shift at a vacancy or a hydride was checked.", "series": "XPS shifts: single H atoms in oxygen vacancies in amorphous In–Ga–Zn oxide (In:Ga:Zn = 3:2:1)", "cell": {"name": "cell 5, site 73", "atoms_with_no_defect": "In36 Ga24 Zn12 O102", "side_Å": 12.98, "film's_density_g/cm³": 6.15}, "charge": "+1", "hydrogen_is": "H on metal", "metals_about_the_vacant_site_in_the_perfect_film": "In2Ga", "atoms_within_4_Å_of_the_defect_or_described_below,_by_their_numbers_in_this_cell,_xyz_in_Å": "the vacant site: 0.06 -0.25 -0.14; H 173: 0.00 0.00 0.00; In 27: 0.30 1.18 -1.42; In 1: -0.66 -0.12 1.85; O 96: -2.42 -0.41 0.69; O 117: 1.93 1.90 -0.11; Ga 42: 1.60 -1.80 -1.79; O 76: 1.99 -0.05 -2.14; O 92: 1.80 -2.46 -0.11; O 163: 1.48 -0.58 2.44; O 145: -0.51 -2.31 2.03; Ga 53: 1.32 -2.33 1.73; O 168: -1.61 2.17 -1.50; O 88: -0.69 0.34 -3.12; O 124: 0.17 1.97 2.47; O 141: 0.10 -2.44 -2.60; Ga 40: -1.38 -1.37 -2.99; In 2: 2.20 1.58 2.06; In 4: -3.03 1.55 -0.21; Zn 62: -2.75 -2.28 -0.07; O 159: -2.75 -1.94 -1.96; In 12: 3.67 0.75 -0.92; O 136: 0.84 3.07 -2.35; O 110: -2.03 0.64 3.35", "atoms": [{"line": "O 1s of atom 141", "is": "the most changed O within 4 Å", "neighbours_(and_how_many_O_each_metal_has)": "Ga at 1.81 Å (4 O), Ga at 1.87 Å (4 O), Ga at 1.99 Å (5 O)", "from_the_defect_Å": 3.29, "in_the_perfect_film": "Ga at 1.83 Å (4 O), Ga at 1.88 Å (5 O), Ga at 1.89 Å (4 O)", "moved_from_there_Å": 0.32, "initial-state_shift_in_r²SCAN_eV": 0.09, "of_which_the_change_from_the_perfect_film_eV": -0.24, "shift_with_the_hole_eV": {"r²SCAN": 0.42, "LAK": 0.42, "HSE06": 0.43}}, {"line": "In 3d of atom 27", "is": "the nearest metal to an H on metal", "neighbours": "O at 2.14, 2.15, 2.17, 2.21 and 2.21 Å; H at 1.87 Å; nearest metal Ga at 3.08 Å", "from_the_defect_Å": 1.87, "in_the_perfect_film": "O at 2.08, 2.12, 2.13, 2.18, 2.20 and 2.31 Å; nearest metal Ga at 2.87 Å", "moved_from_there_Å": 0.15, "initial-state_shift_in_r²SCAN_eV": -0.01, "of_which_the_change_from_the_perfect_film_eV": 0.27, "shift_with_the_hole_eV": {"r²SCAN": -0.13, "LAK": -0.14, "HSE06": -0.14}}], "other_atoms_within_4_Å": {"columns": "the atom (and its neighbours), its distance from the defect in Å, its initial-state shift in r²SCAN, and the change in that from the perfect film, in eV", "rows": ["In 1 (5 O and 1 H, was 6 O) 1.97 0.42 0.33", "O 96 (In3Zn) 2.55 -0.19 0.07", "O 117 (In3Ga) 2.71 -0.19 0.04", "Ga 42 (4 O) 2.74 0.22 0.26", "O 76 (In3Ga) 2.79 0.26 0.13", "O 92 (InGa2) 2.81 0.55 0.02", "O 163 (In3Ga) 2.92 0.12 0.09", "O 145 (In2Ga) 3.05 0.02 0.06", "Ga 53 (4 O) 3.07 0.15 0.13", "O 168 (In2Ga) 3.09 -0.10 0.05", "O 88 (In2Ga) 3.13 -0.30 -0.15", "O 124 (In4) 3.16 -0.04 -0.02", "Ga 40 (4 O) 3.38 -0.28 -0.19", "In 2 (6 O) 3.40 -0.49 -0.09", "In 4 (6 O) 3.40 -0.20 -0.08", "Zn 62 (4 O) 3.46 0.12 -0.04", "O 159 (GaZn2) 3.74 -0.25 -0.04", "In 12 (6 O) 3.83 0.05 0.00", "O 136 (In2Ga2) 3.96 0.19 -0.11", "O 110 (In2GaZn) 3.97 0.32 -0.01"]}, "initial-state_shifts_in_r²SCAN_of_the_cell's_101_O": {"mean_change_from_the_perfect_film_of_the_13_within_4_Å_eV": -0.01, "greatest_eV": {"here": 0.65, "at_the_same_sites_in_the_perfect_film": 0.63}, "number_over_+0.8_eV": {"here": 0, "at_the_same_sites_in_the_perfect_film": 0}}, "rough_addition_to_the_shifts_beside_the_defect_if_it_were_alone,_with_no_background_or_free_carriers,_as_a_point_charge_in_the_film's_calculated_static_permittivity_eV": 0.18, "mean_seconds_for_one_hole_on_16_vCPUs,_with_the_last_two_starting_from_r²SCAN's_orbitals": {"the start in PBEsol": 302, "r²SCAN": 504, "LAK": 688, "HSE06": 3680}, "run_times": ["r²SCAN ground state, with core levels and field gradients, in VASP, 2 runs (174 atoms): 596 to 653 s each on 16 vCPUs (AMD EPYC, Intel Xeon).", "single points with a core hole in r²SCAN, then LAK, then HSE06, in VASP, 2 runs (174 atoms): 4,623 to 5,727 s each on 16 vCPUs (AMD EPYC).", "LAK ground state, with core levels and field gradients, in VASP (174 atoms): 671 s on 16 vCPUs (Intel Xeon).", "HSE06 ground state, with core levels and field gradients, in VASP (174 atoms): 4,375 s on 16 vCPUs (AMD EPYC)."]}